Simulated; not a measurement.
{"formula": "BaBi2B4O10", "space_group": "P2_1/c", "property": "point defect", "of": {"defect": "Sn on Bi's site", "site": ["Bi", "4e", 0.273, 0.6493, 0.6283]}, "method": {"name": "HSE06 supercell at one k-point, with the atoms held where r²SCAN left them after a search in PBEsol, and corrected for its size", "program": "VASP 6.6.1, with our DFT code for the band gap and the permittivities, and pydefect 0.10.1 for the correction"}, "notes": ["Only the nearest neighbours are listed, so longer bonds may be left out.", "The remaining notes are on the crystal's structure and ground state.", "With spin–orbit coupling a gap in r²SCAN is usually too narrow, so it needn't be nearer the real one than the gap without."], "caution": "Some of these results are doubtful; see the notes after them.", "values": {"host_band_gap_eV": 4.7, "stable_charges": [1, 0, -1], "transition_levels": [{"charges": "+1/0", "above_valence_band_eV": 2.11, "below_conduction_band_eV": 2.59}, {"charges": "0/-1", "above_valence_band_eV": 2.3, "below_conduction_band_eV": 2.4}]}, "structure": {"cell": {"a": 10.173, "b": 6.392, "c": 12.491, "beta": 102.99}, "sites": [["Ba", "4e", 0.1276, 0.0936, 0.3765], ["Bi", "4e", 0.273, 0.6493, 0.6283], ["Bi", "4e", 0.4834, 0.178, 0.6169], ["B", "4e", 0.0063, 0.1094, 0.1048], ["B", "4e", 0.1971, 0.1292, 0.659], ["B", "4e", 0.2166, 0.5842, 0.3276], ["B", "4e", 0.3879, 0.2049, 0.8297], ["O", "4e", 0.0556, 0.5818, 0.6374], ["O", "4e", 0.0889, 0.2353, 0.5766], ["O", "4e", 0.1264, 0.6641, 0.3996], ["O", "4e", 0.1323, 0.0083, 0.73], ["O", "4e", 0.2733, 0.5024, 0.0966], ["O", "4e", 0.2874, 0.7272, 0.7982], ["O", "4e", 0.2889, 0.2124, 0.2257], ["O", "4e", 0.313, 0.0653, 0.8885], ["O", "4e", 0.4385, 0.124, 0.4054], ["O", "4e", 0.4959, 0.0965, 0.7901]], "relaxed_in": "r²SCAN", "starting_structure": "a calculated one from the Materials Project"}, "ground_state": {"method": "r²SCAN", "program": "our DFT code", "energy_above_hull_meV_per_atom": 0, "magnetic_order": "none"}, "notes_on_the_results": {"notes": ["Charges from +1 to −1 were calculated, in a supercell of 136 atoms whose images lie 12.0 Å apart. There, at one mean-value k-point, away from Γ, VASP relaxed ten defect structures with PBEsol, and then, with r²SCAN, the best at each charge that the defect held. A relaxation stops, often at its first step in the second functional, once it is predicted to gain under 4 meV more in the first or 8 meV in the second, and that gain is counted. One that runs out of steps may have up to 50 meV left. The size correction (after Kumagai and Oba) uses a static permittivity of 11.1 to 16.0 by axis. Of two sites it is on the one that is lowest at a charge of −1, by 0.13 eV in PBEsol. Its other charges were started only there, and on another site its levels may differ.", "VASP then ran HSE06 on three of the defect's structures and on the perfect cell, with the atoms held. Those are the states that were stable in r²SCAN or might become so, and the hybrid hasn't tested any other charge. The valence-band top is the perfect cell's highest level, moved by r²SCAN's step from its k-point to the true top, and the gap of 4.7 eV is HSE06's by our DFT code. These values leave out spin–orbit coupling, which narrows the ground state's gap by 0.41 eV.", "As the Fermi level rises through the gap, the defect's charge goes from +1 to 0, then −1. (+1/0) lies 2.11 eV above the valence-band top and 2.59 eV below the conduction-band bottom. (0/−1) lies 2.30 eV above the valence-band top and 2.40 eV below the conduction-band bottom.", "Counting from the valence-band top, the study from r²SCAN's energies, in the same gap, has (+1/0) at 2.14 eV; (0/−1) at 2.38 eV.", "At a charge of −1, it has 5 O at 2.19 to 2.67 Å, where Bi had 5 O at 2.15 to 2.60 Å. At a charge of 0, with one unpaired electron and 48% of the atoms' spin on one Sn, it has 5 O at 2.06 to 2.55 Å, where Bi had 5 O at 2.15 to 2.60 Å. At a charge of +1, it has 5 O at 2.00 to 2.26 Å, where Bi had 5 O at 2.15 to 2.60 Å, and lies 0.5 Å off the site.", "The charge 0 is stable by only 0.09 eV, which is within this method's error, so it may not be stable at all. In such a compound of Bi, HSE06's gap may be too wide as well as too narrow, and the levels' depths err with it.", "The remaining notes are on the crystal's structure and ground state.", "The ground state's band edges weren't searched for again with spin–orbit coupling, so its gap with that may be too wide.", "Without spin–orbit coupling, a wide gap in r²SCAN of an oxide of Bi is typically within about 10% of the measured edge of absorption."], "on_the_method": {"known_error": "Twenty donors' levels were 0.13 eV from measured ones on average, but the eight deeper than 0.1 eV were 0.3 off and the worst 1.2."}}, "run_times": {"this_property": ["Our DFT code, r²SCAN single point (68 atoms, 18 k-points): 20 s on 16 vCPUs (AMD EPYC).", "Our DFT code, HSE06 single point with band energies (68 atoms, 12 k-points, bands at 2 k-points): 6.1 min on 32 vCPUs (AMD EPYC).", "Our DFT code, r²SCAN single point with band energies (68 atoms, 30 k-points, bands at 4 k-points): 18 s on 16 vCPUs (AMD EPYC).", "Our DFT code, r²SCAN DFPT Γ-point phonons, permittivity and Born charges with their ground state (68 atoms, 18 k-points, further k-points of its own for the field's response): 7.0 min on 16 vCPUs (AMD EPYC).", "pydefect, finite-size charge corrections, 11 runs: 2 to 6 s each on 4 vCPUs, summing to 42 s.", "Its runs, timed or not, include those on the perfect crystal, and the semilocal search for the defect's structures."]}}